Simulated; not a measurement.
{"formula": "Ni2Sn3", "space_group": "R-3c", "property": "relaxed structure and formation energy", "method": {"name": "r²SCAN", "program": "dft", "known_error": "On alloys and other crystals with few anions or none in our tests, it missed measured formation enthalpies by 0.05 eV per atom and volumes by 1.5% on average. Its competing phases and elements may have used any of our builds. Put on one zero, their energies agreed within 0.13 meV per atom in nine of ten, but about one magnetic run in fifty ended in another state."}, "notes": ["A learned potential took the relaxation's first steps, and DFT finished it. No distortion of lower symmetry was looked for, except any that an order of spins or orbitals brings, so the crystal may be unstable against one.", "The values with spin–orbit coupling rest on a further run, with no atom moved. All the others leave it out.", "The hull is built from a list of measured and predicted phases of these elements, in the same method. Most of those were relaxed by a learned potential and then loosely by DFT, which in a few left the potential's cell as it was.", "In our tests the cohesive energies of 22 transition metals missed by 0.4 eV per atom on average, and a compound carries its elements' errors in proportion.", "The states at the Fermi level are averaged over about 0.1 eV.", "The formation energy is relative to ferromagnetic fcc Ni and grey Sn.", "r²SCAN puts grey tin, the reference for Sn, about 0.1 eV per atom too far below white tin, the metal (against the real difference in Mehl et al., arXiv:2010.07168). So a metal's formation energy can be about 0.1 eV too high for each Sn atom, as our fit to measured intermetallics also finds, with a wide scatter. That changes its energy above the hull only where elemental Sn is a competing phase."], "caution": "Some of these results are doubtful; see the notes after them.", "values": {"formation_energy_eV_per_atom": -0.114, "energy_above_hull_meV_per_atom": 54, "cohesive_energy_eV_per_atom": 3.93, "band_gap_eV": 0.0, "states_at_fermi_level_per_eV_per_atom": 0.52, "unenhanced_sommerfeld_coefficient_mJ_per_K2_per_mol_of_atoms": 1.23, "density_g_per_cm3": 8.05, "volume_Å3_per_atom": 19.52, "magnetic_order": "none", "formation_energy_with_spin_orbit_eV_per_atom": -0.111, "band_gap_with_spin_orbit_eV": 0.0, "states_at_fermi_level_with_spin_orbit_per_eV_per_atom": 0.53, "dimensions_of_bonding": 3, "is_polar": false, "nearest_neighbours_Å": {"Ni–Sn": 2.54}, "neighbours": {"Ni": "6 Sn (3 at 2.54 and 3 at 2.58 Å) and 1 Ni at 2.58 Å", "Sn": "4 Ni (2 at 2.54 and 2 at 2.58 Å)"}, "shortest_distances_of_other_pairs_Å": {"Sn–Sn": 3.44}, "lowest_mixture_of_other_formulas": [{"formula": "NiSn", "space_group": "P6_3/mmc", "share_of_atoms": 0.8, "formation_energy_eV_per_atom": -0.21}, {"formula": "Sn", "share_of_atoms": 0.2}], "energy_above_that_mixture_meV_per_atom": 54}, "structure": {"cell": {"a": 6.434, "c": 16.338}, "sites": [["Ni", "12c", 0, 0, 0.1712], ["Sn", "18e", 0.3482, 0, 0.25]], "relaxed_in": "r²SCAN", "before_relaxation": {"source": "a calculated one from the Open Quantum Materials Database", "space_group": "R-3c", "cell": {"a": 6.42, "c": 16.74}, "sites": [["Ni", "12c", 0, 0, 0.1724], ["Sn", "18e", 0.3514, 0, 0.25]]}}, "notes_on_the_results": {"notes": ["In a separate calculation of its elastic constants at 0 K, a strain lowered the structure's energy, so it came out mechanically unstable. These values are for it undistorted.", "Another structure of this formula, one built by analogy with a form of Pt₂Sn₃, in space group P6_3/mmc, lies 47 meV per atom below the crystal. That structure has a formation energy of −0.160 eV per atom and 18.7 Å³ per atom, and is listed with 10 atoms in its primitive cell. On its own mesh of k-points, that structure's gap is zero in r²SCAN.", "No lower state came from starting with parallel spins."]}, "run_times": {"relaxation_and_ground_state": ["The learned potential PET-OMat, first guess at the structure, which DFT may not use (10 atoms): 9 s on 4 vCPUs (Intel Xeon).", "r²SCAN single point, 5 runs (10 atoms): from 14 s (6×6×6 k-mesh, light settings) to 28 s (448 k-points) on 4 vCPUs (Intel Xeon), summing to 1.9 min.", "r²SCAN relaxation (10 atoms, 6×6×6 k-mesh, 5 steps): 10 s on 16 vCPUs (Intel Xeon).", "r²SCAN single point with band energies (10 atoms, 6×6×6 k-mesh, bands at 116 k-points): 13 s on 16 vCPUs (Intel Xeon).", "r²SCAN single point with density of states (10 atoms, 98 k-points, 784-point k-mesh for the density of states): 27 s on 4 vCPUs (Intel Xeon).", "r²SCAN+SOC single point with density of states (10 atoms, 98 k-points, 784-point k-mesh for the density of states): 33 s on 16 vCPUs (Intel Xeon).", "Together these used 25 vCPU-minutes."]}}